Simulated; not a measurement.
{"formula": "Sc2NiRh", "space_group": "Fm-3m", "property": "relaxed structure and formation energy", "method": {"name": "r²SCAN", "program": "dft", "known_error": "On alloys and other crystals with few anions or none in our tests, it missed measured formation enthalpies by 0.05 eV per atom and volumes by 1.5% on average. Its competing phases and elements may have used any of our builds. Put on one zero, their energies agreed within 0.13 meV per atom in nine of ten, but about one magnetic run in fifty ended in another state."}, "notes": ["A learned potential took the relaxation's first steps, and DFT finished it. No distortion of lower symmetry was looked for, except any that an order of spins or orbitals brings, so the crystal may be unstable against one.", "The hull is built from a list of measured and predicted phases of these elements, in the same method. Most of those were relaxed by a learned potential and then loosely by DFT, which in a few left the potential's cell as it was.", "In our tests the cohesive energies of 22 transition metals missed by 0.4 eV per atom on average, and a compound carries its elements' errors in proportion.", "The states at the Fermi level are averaged over about 0.1 eV.", "The formation energy is relative to hcp Sc (ferromagnetic in r²SCAN, unlike the real metal; the moments lower that metal by about 40 meV per Sc atom), ferromagnetic fcc Ni and fcc Rh.", "Our list of phases has no other structure of this formula, so none was compared.", "The relaxed crystal is itself among the listed phases, one from the Materials Project."], "values": {"formation_energy_eV_per_atom": -0.75, "energy_above_hull_meV_per_atom": 20, "cohesive_energy_eV_per_atom": 5.29, "band_gap_eV": 0.0, "states_at_fermi_level_per_eV_per_atom": 0.61, "unenhanced_sommerfeld_coefficient_mJ_per_K2_per_mol_of_atoms": 1.44, "density_g_per_cm3": 6.47, "volume_Å3_per_atom": 16.15, "magnetic_order": "none", "dimensions_of_bonding": 3, "is_polar": false, "nearest_neighbours_Å": {"Sc–Ni": 2.76, "Sc–Rh": 2.76}, "neighbours": {"Sc": "4 Rh at 2.76 Å, 4 Ni at 2.76 Å and 6 Sc at 3.18 Å", "Ni": "8 Sc at 2.76 Å and 6 Rh at 3.18 Å", "Rh": "8 Sc at 2.76 Å and 6 Ni at 3.18 Å"}, "lowest_mixture_of_other_formulas": [{"formula": "ScNi", "space_group": "Pm-3m", "share_of_atoms": 0.5, "formation_energy_eV_per_atom": -0.466, "structure_is_from": "the Materials Project"}, {"formula": "ScRh", "space_group": "Pm-3m", "share_of_atoms": 0.5, "formation_energy_eV_per_atom": -1.075, "structure_is_from": "the Materials Project"}], "energy_above_that_mixture_meV_per_atom": 20}, "structure": {"cell": {"a": 6.369}, "sites": [["Sc", "8c", 0.25, 0.25, 0.25], ["Ni", "4a", 0, 0, 0], ["Rh", "4b", 0.5, 0.5, 0.5]], "relaxed_in": "r²SCAN", "before_relaxation": {"source": "a calculated one from the Alexandria database", "space_group": "Fm-3m", "cell": {"a": 6.418}, "sites": [["Sc", "8c", 0.25, 0.25, 0.25], ["Ni", "4a", 0, 0, 0], ["Rh", "4b", 0.5, 0.5, 0.5]]}}, "notes_on_the_results": {"notes": ["Weak moments appear on a coarse mesh of k-points, but not on the finest."]}, "run_times": {"relaxation_and_ground_state": ["The learned potential PET-OMat, first guess at the structure, which DFT may not use (4 atoms): 12 s on 4 vCPUs (AMD EPYC).", "r²SCAN single point, 6 runs: from 4 s (4 atoms, 5×5×5 k-mesh, spin-polarised) to 12 s (8 atoms, 256 k-points, spin-polarised, light settings) on 4 vCPUs (AMD EPYC), summing to 43 s.", "r²SCAN relaxation, 2 runs (4 atoms, 4 steps): 9 s (8×8×8 k-mesh, spin-polarised) and 12 s (15×15×15 k-mesh) on 4 vCPUs (AMD EPYC).", "r²SCAN relaxation, 2 runs (4 atoms, 15×15×15 k-mesh, spin-polarised, 4 steps): 12 s each on 16 vCPUs (AMD EPYC).", "r²SCAN single point with band energies (4 atoms, 9×9×9 k-mesh, bands at 132 k-points): 8 s on 4 vCPUs (AMD EPYC).", "Together these used 12 vCPU-minutes."]}}